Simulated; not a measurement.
{"formula": "Ra2PbCeO6", "space_group": "R-3", "property": "band gap", "method": {"name": "HSE06, without phonons or spin–orbit coupling, but for the values that name the coupling", "program": "dft", "known_error": "In our three tests on gaps that end in an empty f level, HSE06 without spin–orbit coupling lay 0 to 1.1 eV above the measured optical gap."}, "notes": ["The change that spin–orbit coupling makes to the gap is from HSE06 made self-consistent with it.", "Coordinates of k are in the reciprocal axes of the conventional cell.", "The remaining notes are on the crystal's structure and ground state.", "Nearly all the compounds of Ra from which the hull is built are copies of like elements' compounds, so a missing competing phase is likelier than usual."], "values": {"band_gap_eV": 3.67, "gap_type": "direct", "valence_top_at": "zone-boundary point k = (0, 0, 1.5)", "conduction_bottom_at": "zone-boundary point k = (0, 0, 1.5)", "least_direct_gap_eV": 3.67, "band_gap_with_spin_orbit_eV": 3.55, "least_direct_gap_with_spin_orbit_eV": 3.55}, "structure": {"cell": {"a": 6.223, "c": 15.201}, "sites": [["Ra", "6c", 0, 0, 0.2499], ["Pb", "3a", 0, 0, 0], ["Ce", "3b", 0, 0, 0.5], ["O", "18f", 0.0035, 0.4769, 0.7492]], "relaxed_in": "r²SCAN", "starting_structure": "a guess, made by putting other elements into another crystal's structure, with its cell estimated from like compounds, by learned potentials and a fit to DFT's volumes"}, "ground_state": {"method": "r²SCAN", "program": "dft", "energy_above_hull_meV_per_atom": 0, "band_gap_eV": 2.5, "band_gap_with_spin_orbit_eV": 2.33, "magnetic_order": "none"}, "notes_on_the_results": {"notes": ["The valence bands are as high at a point near k = (0.26, 0, 1.09), to within 0.01 eV."]}, "run_times": {"this_property": ["HSE06 single point with band energies, 2 runs (10 atoms): 65 s (3×3×3 k-mesh, bands at 2 k-points) and 92 s (4×4×4 k-mesh, bands at 3 k-points) on 16 vCPUs.", "HSE06+SOC single point with band energies (10 atoms, 3×3×3 k-mesh, bands at 2 k-points): 4.6 min on 32 vCPUs (Intel Xeon).", "Together these used 3.2 vCPU-hours."]}}